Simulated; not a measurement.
{"formula": "Ti2Cr2AlC3", "space_group": "P6_3/mmc", "property": "magnetic ground state among collinear orders", "method": {"name": "r²SCAN", "program": "dft", "known_error": "On metals of V to Ni other than oxides and halides in our tests, it told rightly whether a magnet has a net moment or is an antiferromagnet in 82 of 96, made strong magnets' net moments 14% too large on average, and gave moments to 13 of 22 that have no magnetic order. Its competing phases and elements may have used one too. Put on one zero, their energies agreed within 0.13 meV per atom in nine of ten, but about one magnetic run in fifty ended in another state."}, "notes": ["The moments are spins alone, and a site's is that within a sphere whose radius is about 0.4 of its atom's shortest bond.", "A label such as C2 counts that element's sites, in the structure's order.", "r²SCAN can give a metal moments that are too large, or that the real one lacks, and can choose the wrong order."], "caution": "Some of these results are doubtful; see the notes after them.", "values": {"magnetic_order": "antiferromagnetic", "kind_of_order_is_decided_in_this_method": true, "net_moment_μB_per_formula_unit": 0.0, "site_moments_μB": {"Ti": [0.02, -0.02], "Cr": [1.75, -1.75, 1.59, -1.59], "Al": [0.07, -0.07, 0.04, -0.04], "C2": [0.13, -0.13, 0.06, -0.06]}, "list_of_orders": [{"order": "the ground state's order (spins opposed in 1/3 of the Cr–Cr pairs at 3.00 Å, none at 4.28 Å and none at 7.08 Å)", "energy_meV_per_magnetic_atom": -2.8}, {"order": "parallel spins", "energy_meV_per_magnetic_atom": 0}, {"order": "spins opposed in none of the Cr–Cr pairs at 3.00 Å, none at 4.28 Å and all at 7.08 Å", "energy_meV_per_magnetic_atom": 2.5}, {"order": "spins opposed in none of the Cr–Cr pairs at 3.00 Å, half at 4.28 Å and half at 7.08 Å", "energy_meV_per_magnetic_atom": 32}]}, "structure": {"cell": {"a": 2.987, "c": 22.782}, "sites": [["Ti", "4f", "1/3", "2/3", 0.0544], ["Cr", "4e", 0, 0, 0.1567], ["Al", "2c", "1/3", "2/3", 0.25], ["C", "2a", 0, 0, 0], ["C", "4f", "1/3", "2/3", 0.6135]], "relaxed_in": "r²SCAN", "starting_structure": "a calculated one, made by putting other elements into a structure from the Materials Project or the Crystallography Open Database and relaxing it with the learned potential PET-OMat"}, "ground_state": {"method": "r²SCAN", "program": "dft", "energy_above_hull_meV_per_atom": 0}, "notes_on_the_results": {"notes": ["By their coarse meshes of k-points, the list's energies can be several meV off.", "Spins are opposed in 1/3 of the Cr–Cr pairs at 2.99 Å and in none at 4.25 Å. The spins form (100) layers 2.6 Å apart, two up and two down.", "This is the lowest state found from 17 collinear starts. The list's distances and energies, per Cr, are from rougher runs with fewer k-points, on the structure relaxed from parallel spins. With the two compared states relaxed and with the full k-points, this state lies 19.6 meV per Cr below parallel spins. The list leaves out further states, from +34 up.", "By our own fit to the orders' energies, the couplings compete. So a non-collinear order, which this search leaves out, is likely to be lower.", "In its magnetic order, a distortion shifts atoms by up to 0.04 Å, which is averaged out in the structure that is given."]}}